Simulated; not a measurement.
{"formula": "MgPdTe", "space_group": "F-43m", "property": "Bader charges", "method": {"name": "r²SCAN, with Bader's analysis of the density", "program": "our DFT code", "known_error": "In our tests on over 100 crystals, our DFT code's and VASP's mean charges of an element differed by 0.01 e in the median, and by about 0.3 e at most, in perchlorates, where our DFT code's match a calculation with all the electrons."}, "notes": ["A Bader charge is not an oxidation state: in a salt it's usually smaller, and in an alloy it also counts how the atoms share the space.", "Our own script averages the atoms' charges, and gives any maximum of the density on a bond between two like atoms of a non-metal or metalloid to those atoms.", "Electrons between the atoms, as in an electride, count as an atom's unless the density has a maximum there.", "The values leave out spin–orbit coupling."], "caution": "The crystal's structure or ground state is in some doubt; see the notes after the results.", "structure": {"cell": {"a": 6.361}, "sites": [["Mg", "4a", 0, 0, 0], ["Pd", "4c", 0.25, 0.25, 0.25], ["Te", "4b", 0.5, 0.5, 0.5]], "relaxed_in": "r²SCAN", "starting_structure": "a calculated one from the Open Quantum Materials Database"}, "values": {"mean_charges_e": {"Mg": 1.63, "Pd": -0.99, "Te": -0.64}, "mean_basin_volumes_Å3": {"Mg": 6.5, "Pd": 24.6, "Te": 33.3}}, "ground_state": {"method": "r²SCAN", "program": "our DFT code", "energy_above_hull_meV_per_atom": 38, "magnetic_order": "none"}, "notes_on_the_results": {"notes": ["The remaining notes are on the crystal's structure and ground state.", "The ground state's bands, in r²SCAN, touch or overlap only slightly, and that functional can close a real gap."]}, "run_times": {"this_property": ["Our DFT code, r²SCAN single point with Bader charges (3 atoms, 15×15×15 k-mesh): 11 s on 4 vCPUs (AMD EPYC)."]}}